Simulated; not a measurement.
{"formula": "Ni2MnGa", "space_group": "Fm-3m", "property": "magnetic ground state among collinear orders", "method": {"name": "r²SCAN", "program": "dft", "known_error": "On metals of V to Ni other than oxides and halides in our tests, it told rightly whether a magnet has a net moment or is an antiferromagnet in 82 of 96, made strong magnets' net moments 14% too large on average, and gave moments to 13 of 22 that have no magnetic order. Its competing phases and elements may have used one too. Put on one zero, their energies agreed within 0.13 meV per atom in nine of ten, but about one magnetic run in fifty ended in another state."}, "notes": ["The moments are spins alone, and a site's is that within a sphere whose radius is about 0.4 of its atom's shortest bond.", "Moments that are too large can reverse the polarisation's sign, as they do in iron.", "A real form can lie above another if it is made at high pressure or temperature. DFT can also misrank two forms, as r²SCAN puts rutile above anatase, and hcp Co above bcc.", "In our tests r²SCAN made most magnetic metals' net moments too large, a few by over half. A weak moment can be several times too large, and even a large one may not be real."], "caution": "Some of these results are doubtful; see the notes after them.", "values": {"magnetic_order": "ferromagnetic", "kind_of_order_is_decided_in_this_method": true, "net_moment_μB_per_formula_unit": 4.74, "magnetisation_T": 1.15, "site_moments_μB": {"Ni": 0.56, "Mn": 3.65, "Ga": -0.03}, "spin_polarisation_at_fermi_level_percent": -57, "list_of_orders": [{"order": "parallel spins", "energy_meV_per_magnetic_atom": 0}, {"order": "spins opposed in 1/4 of the Mn–Mn pairs at 4.08 Å and half at 5.77 Å", "energy_meV_per_magnetic_atom": 22}, {"order": "spins opposed in half of the Mn–Mn pairs at 4.08 Å and all at 5.77 Å", "energy_meV_per_magnetic_atom": 39}, {"order": "spins opposed in 2/3 of the Mn–Mn pairs at 4.08 Å and 1/3 at 5.77 Å", "energy_meV_per_magnetic_atom": 43}]}, "measured": ["The measured magnetic order is ferromagnetic (quoted by Shapiro et al., arXiv:cond-mat/0608729, 2006).", "A real order can be non-collinear, or repeat over a longer distance than any of the few arrangements that are calculated.", "Measured: ordered moment 0.24 μB (L2_1, for Ni, extrapolated to 0 K, polarised neutron scattering).", "Measured: ordered moment 2.27 μB (for Mn, 230 K, Mn on Mn site).", "Measured: ordered moment 3.84 μB (L2_1 austenite, for Mn, neutron diffraction).", "Measured: saturation magnetisation 0.603 T (Heusler, 290 K).", "Measured: saturation moment per atom 1.05 μB."], "structure": {"cell": {"a": 5.769}, "sites": [["Ni", "8c", 0.25, 0.25, 0.25], ["Mn", "4a", 0, 0, 0], ["Ga", "4b", 0.5, 0.5, 0.5]], "relaxed_in": "r²SCAN", "starting_structure": "a calculated one from the Materials Project"}, "ground_state": {"method": "r²SCAN", "program": "dft", "energy_above_hull_meV_per_atom": 11}, "notes_on_the_results": {"notes": ["By their coarse meshes of k-points, the list's energies can be several meV off.", "The polarisation is averaged over about 0.1 eV, and is negative since it favours the minority spin.", "In a separate calculation of its elastic constants at 0 K, a strain lowered the structure's energy, so it came out mechanically unstable. These values are for it undistorted.", "The crystal lies 11 meV per atom above another structure of this formula, one from the Materials Project in space group I4/mmm.", "This is the lowest state found from six collinear starts. The list's distances and energies, per Ni or Mn atom, are from rougher runs with fewer k-points, on the structure relaxed from parallel spins. With the two compared states relaxed and with the full k-points, the best other state of short period lies 40 meV per Ni or Mn atom higher. An order that turns over less often, as with two layers up and two down, lies closer to parallel spins, at +22 meV per Ni or Mn atom with the full k-points, but isn't counted as the best other state. The list leaves out further states, from +51 up."]}}